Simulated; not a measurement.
{"formula": "CaFeF5", "space_group": "C2/c", "property": "magnetic ordering temperature, exchange couplings and magnons", "method": {"name": "r²SCAN+U (U = 2.5 eV on Fe) fit to collinear orders' energies, with a classical Monte Carlo", "program": "The DFT code and UppASD 6.0.2", "known_error": "On oxides and fluorides with a U it was mostly too low, and came within a quarter of the measured ordering temperature for 7 of 9 in our first test but only 1 of 11 in a second, where it gave 0.1 to 2 times the measured one, and it was far too high for a ferromagnetic iodide."}, "notes": ["The couplings are from the energies of collinear orders, with the relaxed crystal held. 16 runs were made, in cells of up to 28 atoms. The k-meshes have 24 to 48 points.", "The Curie–Weiss temperature is much rougher than an ordering temperature, and can have the wrong sign where couplings compete.", "A coupling's neighbours are the number of such pairs that an atom of its first site has, on average.", "With the same couplings, quantum spins S would have mean-field and Curie–Weiss temperatures (S + 1)/S times as large as these classical ones.", "With a U the couplings and magnons may still be too strong. Classical spins order too low, which can hide that in the temperature.", "The remaining notes are on the crystal's structure and ground state.", "In our tests on five chlorides and bromides, the gap in r²SCAN with a U was up to 1.5 eV too narrow. We have tested no fluoride, whose gap may be several eV too narrow.", "r²SCAN+U can choose the wrong magnetic order, or give one to a crystal that really has none."], "caution": "Some of these results are doubtful; see the notes after them.", "structure": {"cell": {"a": 9.028, "b": 6.488, "c": 7.647, "beta": 115.16}, "sites": [["Ca", "4e", 0, 0.4553, 0.25], ["Fe", "4a", 0, 0, 0], ["F", "4e", 0, 0.0783, 0.25], ["F", "8f", 0.0125, 0.2965, 0.9706], ["F", "8f", 0.2303, 0.022, 0.6191]], "relaxed_in": "r²SCAN+U (U = 2.5 eV on Fe)", "starting_structure": "a calculated one from the Open Quantum Materials Database"}, "values": {"neel_temperature_K": null, "mean_field_temperature_K": 146, "curie_weiss_temperature_K": -151, "model_keeps_the_order": true, "magnon_bandwidth_meV": 15, "fastest_magnon_speed_km_per_s": 8.7, "mean_spins_with_what_they_induce_μB": {"Fe": 5.0}, "chief_couplings": [{"pair": "Fe–Fe", "distance_Å": 3.82, "neighbours": 2, "spins": "opposed", "J_meV": -18.9}, {"pair": "Fe–Fe", "distance_Å": 5.56, "neighbours": 8, "spins": "half opposed", "J_meV": -0.01}, {"pair": "Fe–Fe", "distance_Å": 6.49, "neighbours": 2, "spins": "opposed", "J_meV": -0.32}, {"pair": "Fe–Fe", "distance_Å": 7.53, "neighbours": 4, "spins": "parallel", "J_meV": -0.08}, {"pair": "Fe–Fe", "distance_Å": 7.65, "neighbours": 2, "spins": "parallel", "J_meV": -0.15}]}, "measured": ["Measured on CaFeF5 (P21/c): Curie-Weiss temperature -202 K (powder, magnetic susceptibility)."], "ground_state": {"method": "r²SCAN+U", "program": "dft", "energy_above_hull_meV_per_atom": 17, "magnetic_order": "antiferromagnetic"}, "notes_on_the_results": {"notes": ["They are fitted to E = −Σ J e·e over pairs of unit vectors, so a positive J favours parallel spins. There are 7 couplings, out to 7.6 Å, which take in those of longer bonds. The fit misses the energies by 0.00 meV per spin, where those energies span 38 meV per spin.", "All of one atom's couplings add up to: Fe +37.8 meV. In such a sum each counts as positive where it favours this order. In the model, parallel spins lie 38 meV per spin above this order, with the structure held.", "In the model this order is stable against every small turn, so no spiral, canting or other order lies lower.", "In a classical Monte Carlo (UppASD) it orders at 15 K, against 146 K in mean field. Its couplings of over a twentieth of the strongest join the spins only into chains. The Monte Carlo's figure then rests on what little holds the order together, and on the shape of the sample that was simulated, so it isn't given as a value. Whether and where the real crystal orders would also depend on quantum fluctuations and on the anisotropy, which is left out.", "The magnons are from linear spin-wave theory without anisotropy. The long waves' speed in the slowest direction couldn't be settled.", "The remaining notes are on the crystal's structure and ground state.", "The crystal's relaxation moved far from the starting structure."]}, "run_times": {"this_property": ["r²SCAN+U single point, 14 runs (28 atoms, spin-polarised): from 5 s to 21 s (both of those: 24 k-points) on 16 vCPUs, summing to 3.0 min.", "r²SCAN+U single point, 2 runs (14 atoms, 48 k-points, spin-polarised): 16 to 21 s each on 4 vCPUs (Intel Xeon).", "UppASD, classical Heisenberg Monte Carlo temperature scan with the model's ground state and spin waves (4 spins and 36 couplings per cell, supercells of some thousands of spins): 22 s on 16 vCPUs (AMD EPYC).", "Together these used 57 vCPU-minutes."]}}